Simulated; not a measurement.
{"formula": "BaSbO(BO3)", "space_group": "Pnma", "property": "spin–orbit splittings at the band edges", "method": {"name": "r²SCAN with spin–orbit coupling", "program": "dft", "known_error": "In our tests on 11 semiconductors with no atom heavier than tellurium, r²SCAN's split-off energies were typically 5% under the measured ones (in Carrier and Wei, arXiv:cond-mat/0403409), while its gaps are usually too narrow, and its spin splittings have had only one test against measurement (Sakano et al., arXiv:1205.3005)."}, "notes": ["The bands, and so the gap, were made self-consistent with spin–orbit coupling, with no atom moved.", "The crystal has an inversion, which with time reversal keeps every level twofold, so no band's spins are split.", "Coordinates of k are in the reciprocal axes of the conventional cell.", "The remaining notes are on the crystal's structure and ground state.", "The gap in r²SCAN is typically 20 to 30% too narrow, by our tests."], "values": {"r²SCAN_gap_without_the_coupling_eV": 4.08, "r²SCAN_gap_with_the_coupling_eV": 4.06, "valence_top_at": "near k = (0.5, 0.48, 0)", "conduction_bottom_at": "near k = (0.33, 0, 0)", "valence_spin_splitting_meV": 0, "valence_spin_splitting_coefficient_α_eV_Å": 0, "conduction_spin_splitting_meV": 0, "conduction_spin_splitting_coefficient_α_eV_Å": 0}, "structure": {"cell": {"a": 8.662, "b": 5.076, "c": 9.824}, "sites": [["Ba", "4c", 0.0063, 0.25, 0.1883], ["Sb", "4c", 0.1964, 0.25, 0.5523], ["B", "4c", 0.298, 0.25, 0.9511], ["O", "4c", 0.3036, 0.25, 0.0908], ["O", "4c", 0.4132, 0.25, 0.5802], ["O", "8d", 0.2061, 0.5101, 0.3856]], "relaxed_in": "r²SCAN", "starting_structure": "a guess, made by putting other elements into another crystal's structure, and relaxing or resizing it with learned potentials"}, "ground_state": {"method": "r²SCAN", "program": "dft", "energy_above_hull_meV_per_atom": 0, "magnetic_order": "none"}, "notes_on_the_results": {"notes": ["Without the coupling, neither edge is a threefold level that lies clear of the other bands, so no split-off energy is given."]}, "run_times": {"this_property": ["r²SCAN+SOC single point with band energies (28 atoms, 24 k-points, with a search for the band edges over many further k-points): 32 s on 16 vCPUs (AMD EPYC)."]}}